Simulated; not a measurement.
{"property": "capture of carriers at a defect's level", "host": "monoclinic ZrO₂", "formula": "ZrO2", "space_group": "P2_1/c", "defect": "Ag on a site of Zr", "symbol": "Ag_Zr", "level": "(-1/-2)", "series": ["Capture at the levels of Ag_Zr in monoclinic ZrO₂", "Capture at the (-1/-2) level of Ag_Zr in monoclinic ZrO₂, alone and with a neighbouring defect", "Capture at the (-1/-2) level of defects on a site of Zr in monoclinic ZrO₂", "Capture at the (-1/-2) level of Ag on a cation's site, in several hosts"], "method": "Every value is calculated by DFT, and not measured, in our plane-wave PAW DFT code. Each is under its method's name: the screened hybrid HSE06; DD-r²SCAN, which is r²SCAN with a share of 1/ε∞ = 0.206 of unscreened exact exchange; the middle-range hybrid HISS; or plain r²SCAN, whose gap is too narrow. The cell has 144 sites, on r²SCAN's lattice, with one mean-value k-point and smooth cutoffs centred on 510 eV (HSE06 and HISS) and 540 eV (DD-r²SCAN and r²SCAN). Each charge's start came from a search of many sites, shapes and spins in r²SCAN and HSE06. HSE06 relaxed those starts. To find two states that a downhill path joins, one charge's structure is then given the other charge and relaxed. Each method relaxed both states at those spins, and followed each along the line through the minima, with closed shells kept unpolarised. Lower electronic states were searched for at both minima's structures, and not at the other points. The points take a looser SCF tolerance than the default, which moved a test's energy by under 0.2 meV. Where the carrier leaves its orbital on the defect, the difference of the two curves is extended as a straight line. Levels have Kumagai and Oba's correction (Phys. Rev. B 89, 195205), and count from that method's own band edges. The ions beyond the cell are added, as a second vibration that a point charge displaces, to the relaxation energies, Huang–Rhys factors, light, barriers and cross-sections. Cross-sections follow Alkauskas, Yan and Van de Walle (Phys. Rev. B 90, 075202), on each method's anharmonic curves. All take HSE06's electron–phonon coupling with the bands within 26 meV of the edge, uncorrected for the cell's charge, and a point charge's Sommerfeld factor at HSE06's harmonic mean mass. That analysis is by our own code. There is no spin–orbit coupling, dispersion term, vibrational entropy or narrowing of the gap by vibrations.", "lab_check": {"result": "This kind missed most of the marks that were set before it was compared with measurements. Only its levels passed. The figures are HSE06's, mostly for Si, Ge and GaN, and no gate oxide or silicon nitride was checked.", "levels": "Passed in HSE06 and DD-r²SCAN, and missed in the other two. 55 of 57 were found, and missed by 0.13 eV on average (10% of the gap), and by up to 0.67. DD-r²SCAN's missed by 0.13, HISS's by 0.18 and r²SCAN's by 0.28. Differences within a host missed by 0.14 eV, which is 90% of their mean size, though those over 0.2 eV had the right sign in 93% of pairs. The only three in oxides (Ga₂O₃ and ZnO) were all about 0.4 eV too shallow (34 to 71% of their depth). HSE06's gaps of GaN and AlN are 8% too narrow, and the other hybrids' 5 to 16% too wide. Oxides' gaps may be further off.", "relaxation_energies": "Missed. 20 were too large by 0.17 eV on average (53% of the measured mean), as an offset and not a factor, and the other hybrids' were larger still. In GaN about 0.07 eV of that comes from how the measured ones are defined. Changes within a host were good to 28%, and those over 0.1 eV had the right sign in 96% of pairs. Ten phonon energies were 37% too low, largely as they leave out the ions beyond the cell.", "light": "Missed. All 16 energies were too low, by 0.45 eV on average (17%; DD-r²SCAN's missed by 12% and HISS's by 11%) and by up to 1.3 in ZnO, though changes over 0.2 eV within a host all had the right sign. Ten widths in GaN were within 11% on average, but their order was unreliable.", "cross_sections": "Missed badly. 30 of 44 got a value. The 16 that release under three times their relaxation energy were off by a median factor of 10, and by up to 10⁵. The other 14 were off by a median factor of about 6,000, and by up to 10¹⁰ or more, nearly all too low, as were all 7 at attractive centres.", "barriers": "Missed. The cross-sections' own had a value for only 11, which missed by 0.02 eV on average, or as much as their size. Of the 16 classical barriers on the curves, 8 were under 0.1 eV, and the rest were 0.12 to 2.3 eV. So a high barrier or a small cross-section here doesn't show that the real capture is slow."}, "known_error": "A random sample, of 69 levels of 25 defects, was repeated in HSE06 in a cell about twice as large, at one k-point. In gaps over 2 eV the levels moved by 0.3% of the gap on average, the relaxation energies by 1.5% of their mean and the barriers by 5% of theirs. In narrower gaps those were 1.3%, 7% and 27%, the last mostly in a few cases. Cross-sections typically moved under twofold, but at worst by over 10⁵ (in Ge). By the later, fuller set of those repeats, about one in nine distances between the minima, and one in seven Huang–Rhys factors, moved by 10% or more. Searching 26 crossings in all coordinates changed their barriers by about 20% of their mean, and lowered 5 by over 0.1 eV. In a small cell, VASP's HSE06 repeated 172 sums of the two relaxation energies to 0.3% of their mean in the wider gaps, and to 0.5% in the narrower. In one more it ended in another electronic state, and was 55% higher. A barrier that rests on an extended curve is rough. Searching 47 defects again, with three times the random moves, found a state that was over 0.1 eV lower at 5 of their 154 stable charges (3%), all in oxides.", "definitions": "Q is the mass-weighted distance along the straight line from the higher charge's minimum (x = 0) to the lower's (x = 1). A charge's relaxation energy is its energy at the other's structure above its own minimum. Its phonon energy is from the cell's curvature along Q about that minimum, and its Huang–Rhys factor counts the phonons in its relaxation. A barrier on the curves is the least classical energy at which the two states meet, with the carrier at its band's edge. Tunnelling or a crossing off the line can make a real activation energy far lower, and a repulsive centre's field adds to it. Marcus's is (released − λ)²/4λ, for the mean relaxation energy λ, where the two are within twofold. A capture is inverted if it releases more than the final charge's relaxation energy. Light's energies are vertical ones, between the level and that band's edge. They're given where they lie in the gap and both charges keep the carrier on the defect, and don't show that it glows. A width is at half height, for a Gaussian. It takes one vibration along the line for all those in the cell, and so is narrower than they would give wherever soft and stiff ones both take part. A cross-section is for direct capture by many phonons alone, into one final structure, and is the coefficient over √(3kT/m), with the density-of-states mass. It leaves out capture through excited or hydrogen-like states, other vibrations, Auger capture and light, so a real one can be far larger. The carrier is taken to be in its band, though many oxides trap holes by themselves. A host's atom between the sites, with an empty site beside it, has sometimes just swung aside by about 1 Å, with its bonds whole. A small v is a vacancy.", "notes_with_values_in_HSE06_unless_they_name_another_method": ["In this host HSE06 traps a hole with no defect, about 0.18 eV from its band's edge. So a defect binds one only by as much as its level is deeper than that."], "band_gap_eV": {"HSE06": 5.29, "DD-r²SCAN": 6.01, "HISS": 6.14, "r²SCAN": 4.15}, "level_above_valence_band_eV": {"HSE06": 2.05, "DD-r²SCAN": 2.31, "HISS": 2.4, "r²SCAN": 1.55}, "distance_between_the_minima_u½Å": {"HSE06": 2.97, "DD-r²SCAN": 3.08, "HISS": 3.19, "r²SCAN": 2.94}, "longest_move_of_an_atom_Å": {"HSE06": 0.23, "DD-r²SCAN": 0.25, "HISS": 0.26, "r²SCAN": 0.24}, "part_of_each_relaxation_energy_from_ions_beyond_the_cell_eV": 0.27, "states": [{"charge": -1, "net_spin_μB": 0, "structure_in_HSE06": "One Ag lies 0.74 Å from a 7-fold site of Zr, with 4 O at 1.94 to 2.01 Å.", "relaxation_energy_eV": {"HSE06": 1.15, "DD-r²SCAN": 1.18, "HISS": 1.33, "r²SCAN": 0.96}, "phonon_energy_meV": {"HSE06": 31, "DD-r²SCAN": 31, "HISS": 32, "r²SCAN": 29}, "Huang_Rhys_factor": {"HSE06": 31.0, "DD-r²SCAN": 32.0, "HISS": 36.0, "r²SCAN": 27.0}}, {"charge": -2, "net_spin_μB": 1, "structure_in_HSE06": "One Ag lies 0.50 Å from a 7-fold site of Zr, with 4 O at 2.07 to 2.22 Å.", "relaxation_energy_eV": {"HSE06": 1.23, "DD-r²SCAN": 1.26, "HISS": 1.39, "r²SCAN": 1.06}, "phonon_energy_meV": {"HSE06": 29, "DD-r²SCAN": 28, "HISS": 29, "r²SCAN": 27}, "Huang_Rhys_factor": {"HSE06": 36.0, "DD-r²SCAN": 38.0, "HISS": 42.0, "r²SCAN": 33.0}}], "electron_capture": {"reaction": "Ag_Zr(-1) + e⁻ → Ag_Zr(-2)", "centre": "repulsive", "energy_released_eV": {"HSE06": 3.24, "DD-r²SCAN": 3.7, "HISS": 3.74, "r²SCAN": 2.6}, "Marcus's_barrier_eV": {"HSE06": 0.89, "DD-r²SCAN": 1.26, "HISS": 1.04, "r²SCAN": 0.63}, "emitted_light_eV": {"HSE06": 2.01, "DD-r²SCAN": 2.44, "HISS": 2.34, "r²SCAN": 1.55}, "its_width_at_0_K_eV": {"HSE06": 0.54, "DD-r²SCAN": 0.54, "HISS": 0.57, "r²SCAN": 0.5}, "absorbed_light_that_frees_the_carrier_eV": {"HSE06": 4.38, "DD-r²SCAN": 4.87, "HISS": 5.06, "r²SCAN": 3.57}, "direct_multiphonon_cross_section_at_300_K_cm²": {"HSE06": "under 1e-24", "DD-r²SCAN": "under 1e-24", "HISS": "under 1e-24", "r²SCAN": 1.5e-23}, "in_HSE06": {"coupling_eV_per_u½Å": 0.0047, "coupling_taken_at": "Ag_Zr(-2)", "Sommerfeld_factor_at_300_K": 0.012}}, "hole_capture": {"reaction": "Ag_Zr(-2) + h⁺ → Ag_Zr(-1)", "centre": "attractive", "energy_released_eV": {"HSE06": 2.05, "DD-r²SCAN": 2.31, "HISS": 2.4, "r²SCAN": 1.55}, "Marcus's_barrier_eV": {"HSE06": 0.16, "DD-r²SCAN": 0.25, "HISS": 0.2, "r²SCAN": 0.07}, "emitted_light_eV": {"HSE06": 0.91, "DD-r²SCAN": 1.14, "HISS": 1.08, "r²SCAN": 0.59}, "its_width_at_0_K_eV": {"HSE06": 0.49, "DD-r²SCAN": 0.5, "HISS": 0.52, "r²SCAN": 0.45}, "absorbed_light_that_frees_the_carrier_eV": {"HSE06": 3.28, "DD-r²SCAN": 3.57, "HISS": 3.8, "r²SCAN": 2.61}, "doubts_on_the_cross_section": "An attractive centre often captures much faster through its hydrogen-like states.", "direct_multiphonon_cross_section_at_300_K_cm²": {"HSE06": 1.5e-16, "DD-r²SCAN": 1e-17, "HISS": 4.7e-17, "r²SCAN": 2.1e-15}, "its_range_among_the_hybrids_in_decades": 1.2, "in_HSE06": {"coupling_eV_per_u½Å": 0.0057, "coupling_taken_at": "Ag_Zr(-1)", "Sommerfeld_factor_at_300_K": 26.0, "coefficient_at_300_K_cm³_per_s": 9.6e-10, "cross_section_cm²": {"150 K": 9.5e-17, "450 K": 2.8e-16}, "its_activation_energy_near_300_K_eV": 0.03}}, "agreement_between_methods": {"the_level_lies": {"in the gap's lower half": "HSE06, DD-r²SCAN, HISS and r²SCAN"}, "the_lower_barrier_on_the_curves_is": {"the hole's": "HSE06, DD-r²SCAN, HISS and r²SCAN"}, "the_electron's_capture_is": {"inverted": "HSE06, DD-r²SCAN, HISS and r²SCAN"}, "the_hole's_capture_is": {"inverted": "HSE06, DD-r²SCAN, HISS and r²SCAN"}, "range_of_λ_among_the_hybrids_as_percent_of_its_mean": 14}, "atoms_in_HSE06": {"orbital_that_takes_the_carrier": "By Löwdin's projections at x = 0.5 and one k-point, which can make like atoms differ, it has 36% on Ag1 (mostly d), 14% on O2 (mostly p), 13% on O1 (mostly p), 13% on O4 (mostly p) and 10% on O3 (mostly p), and 1% on the half of the atoms that is furthest from the defect.", "bonds_and_near_distances_that_change_most_Å_from_-1_to_-2": ["O4–Ag1 2.014 → 2.217", "O3–Ag1 1.987 → 2.123", "O1–Ag1 1.943 → 2.076", "O4–Zr2 2.344 → 2.230", "O2–Ag1 1.970 → 2.074", "Zr1–O3 2.308 → 2.217"], "columns": "atom | place at x = 0, in Å from the defect's middle | move to x = 1, in Å | moments at x = 0 and 1, in μB | Bader charges likewise", "nearest_atoms": ["Ag1 | 0.00 0.00 0.00 | 0.09 0.02 -0.22 | 0.00 0.52 | 1.29 1.09", "O1 | -0.89 -1.73 0.00 | -0.02 -0.06 0.05 | 0.00 0.10 | -1.15 -1.23", "O2 | -1.49 0.95 -0.88 | -0.05 0.10 -0.10 | 0.00 0.12 | -1.17 -1.24", "O3 | 1.00 1.54 0.75 | 0.07 0.04 0.09 | 0.00 0.08 | -1.23 -1.31", "O4 | 1.38 -1.07 1.00 | 0.10 -0.08 0.04 | 0.00 0.12 | -1.22 -1.31", "Zr1 | 2.14 0.42 2.41 | -0.02 -0.02 -0.02 | 0.00 0.00 | 2.72 2.72", "Zr2 | 2.51 -2.64 -0.32 | -0.01 0.02 0.03 | 0.00 0.00 | 2.73 2.73"]}, "curves_in_HSE06": {"columns": "x | Q in u½Å | the cell's energy in eV above its own minimum, of Ag_Zr(-1) | of Ag_Zr(-2). Brackets mark a point that the curve leaves out, as one charge's electrons are changing their state there or before it, and a dash one that wasn't obtained.", "points": ["-1.45 | -4.29 | 2.609 | (6.001)", "-1.08 | -3.22 | 1.413 | 4.407", "-0.73 | -2.17 | 0.617 | 3.004", "-0.38 | -1.12 | 0.157 | 1.867", "0.00 | 0.00 | 0.000 | 0.957", "0.25 | 0.74 | 0.063 | 0.527", "0.50 | 1.49 | 0.240 | 0.229", "0.75 | 2.23 | 0.517 | 0.056", "1.00 | 2.97 | 0.876 | 0.000", "1.86 | 5.51 | 2.473 | 0.577", "2.37 | 7.03 | (3.447) | 1.353", "2.99 | 8.89 | – | 2.497"]}, "host_crystal": {"primitive_cell_Å": ["5.1534 0.0000 -0.0098", "0.0000 5.2249 0.0000", "-0.8617 0.0000 5.2606"], "supercell_matrix": [[-1, -2, -1], [1, -2, 1], [-2, 1, 1]], "nearest_image_Å": 12.5, "means_over_directions_in_r²SCAN": {"optical_permittivity": 4.86, "static_permittivity": 20.1, "mean_longitudinal_optical_phonon_meV": 87}, "masses_of_one_band_and_valley_in_HSE06": {"electron": {"density_of_states": 3.1, "harmonic_mean": 1.4}, "hole": {"density_of_states": 3.3, "harmonic_mean": 2.6}}}, "run_times": ["HSE06 relaxation and search for lower electronic states in our DFT code, 3 runs (144 atoms): 27 to 32 s each on one H100.", "HSE06 in our DFT code: both charges' relaxations, the points of both curves, and the searches for lower electronic states (144 atoms): 223 s on one H100.", "HSE06 relaxation of the perfect supercell, and band edges in the primitive cell, in our DFT code (144 atoms): 16 s on one H200.", "HSE06 electron–phonon couplings with the band edges in our DFT code (144 atoms): 127 s on one H100.", "DD-r²SCAN in our DFT code: both charges' relaxations, the points of both curves, and the searches for lower electronic states (144 atoms): 318 s on one H100.", "DD-r²SCAN relaxation of the perfect supercell, and band edges in the primitive cell, in our DFT code (144 atoms): 24 s on one H200.", "HISS in our DFT code: both charges' relaxations, the points of both curves, and the searches for lower electronic states (144 atoms): 270 s on one H100.", "HISS relaxation of the perfect supercell, and band edges in the primitive cell, in our DFT code (144 atoms): 33 s on one H200.", "r²SCAN in our DFT code: both charges' relaxations, the points of both curves, and the searches for lower electronic states (144 atoms): 833 s on 32 vCPUs (AMD EPYC 9755).", "r²SCAN relaxation of the perfect supercell, and band edges in the primitive cell, in our DFT code (144 atoms): 12 s on 32 vCPUs (AMD EPYC)."]}